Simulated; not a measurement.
{"formula": "ZnGaAsS", "space_group": "R3m", "property": "point defect", "of": {"defect": "F on S's site"}, "method": {"name": "r²SCAN supercell at one k-point, searched from several starting structures in PBEsol, corrected for its size, and set against HSE06's band edges", "program": "VASP 6.6.1, with our DFT code for the band edges and the permittivity, and pydefect 0.10.1 for the correction"}, "notes": ["Charges from +1 to −3 were calculated, in a supercell of 48 atoms whose images lie 10.4 Å apart. There, at one mean-value k-point, away from Γ, VASP relaxed 22 defect structures with PBEsol, and then, with r²SCAN, the best at each charge that the defect held. A relaxation stops, often at its first step in the second functional, once it is predicted to gain under 4 meV more in the first or 8 meV in the second, and that gain is counted. One that runs out of steps may have up to 50 meV left. The size correction (after Kumagai and Oba) uses a static permittivity of 10.7 to 11.1 by axis.", "F₂ is taken as no richer than at 1000 K and 1 bar, and all else is at 0 K.", "The remaining notes are on the crystal's structure and ground state.", "The gap in r²SCAN is typically 20 to 30% too narrow, by our tests."], "caution": "Some of these results are doubtful; see the notes after them.", "structure": {"cell": {"a": 3.922, "c": 19.163}, "sites": [["Zn", "3a", 0, 0, 0], ["Ga", "3a", 0, 0, 0.4974], ["As", "3a", 0, 0, 0.8732], ["S", "3a", 0, 0, 0.3748]], "relaxed_in": "r²SCAN", "starting_structure": "a calculated one, made by putting other elements into a structure from the Materials Project or the Crystallography Open Database and relaxing it with the learned potential PET-OMat"}, "values": {"host_band_gap_eV": 1.92, "stable_charges": [1, -1], "transition_levels": [{"charges": "+1/-1", "above_valence_band_eV": 1.08, "below_conduction_band_eV": 0.84}], "formation_energy_with_fermi_level_at_valence_band_top_eV": {"+1": 0.42, "-1": 2.57, "-2": 5.04, "-3": 6.96}, "formation_energy_with_fermi_level_in_mid_gap_eV": 1.38, "growth_for_these_energies": {"favours_the_defect": "most", "chemical_potentials_from_elements_at_0_K_eV": {"F": -3.89, "S": -1.96}, "in_equilibrium_with": ["the phases into which the crystal would decompose, in its place", "elemental Zn", "solid ZnS from the Materials Project", "solid ZnF₂ from the Materials Project"]}}, "ground_state": {"method": "r²SCAN", "program": "our DFT code", "energy_above_hull_meV_per_atom": 40, "magnetic_order": "none"}, "notes_on_the_results": {"notes": ["Aligned by the mean electrostatic potential, HSE06's valence-band top lies 0.21 eV below r²SCAN's, and its conduction-band bottom 0.22 eV above r²SCAN's, whose gap is 1.48 eV with the supercell's settings. Unless it is said below, a deep level stays put while those edges move, so its depth changes by that edge's shift.", "The level (+1/−1) takes more than one electron at once (negative U), and there the charge 0 lies 0.41 eV higher with its electron self-trapped (and its self-interaction taken out).", "At a charge of +1, it has 1 Ga at 2.04 Å and 2 Zn at 2.34 to 2.38 Å, where S had 1 Ga at 2.35 Å and 3 Zn at 2.40 Å (of which 1 Zn is now 3.54 Å away), and lies 0.6 Å off the site. At a charge of −1, it has 2 Zn at 2.03 Å, where S had 1 Ga at 2.35 Å and 3 Zn at 2.40 Å (of which 1 Zn is now 3.09 Å away and 1 Ga is now 2.60 Å away), and lies 1.1 Å off the site, and one Ga atom has moved 0.8 Å towards the defect's site.", "At a charge of −3 it or the atoms near it can rearrange, but the best such structure that was found misses being stable by 0.55 eV where it comes nearest: it has 1 Zn at 1.94 Å and 1 Ga at 1.97 Å, where S had 1 Ga at 2.35 Å and 3 Zn at 2.40 Å (of which 2 Zn are now 3.31 to 3.35 Å away), and lies 1.5 Å off the site, and one Ga atom has moved 1.7 Å towards the defect's site.", "These energies put the crystal 40 meV per atom above its competing phases of other formulas, so it is taken as level with them, which narrows the chemical potentials' range or fixes them.", "The following capture's numbers are only for information, and aren't settled, since one of its two states is never stable. At a charge of 0 the defect can capture a hole from the valence-band top, which frees 1.49 eV. The atoms then move, by 4.9 amu^½ Å in mass-weighted distance, and give 0.76 eV to phonons, so the emission peaks at 0.73 eV. Of that relaxation, 0.06 eV is the correction for the cell's size, mostly for the ions' polarisation beyond it. The motion and its forces are only those within the cell. By the forces that set off that motion, the phonons' mean energy is 21 meV, and so the Huang–Rhys factor is 37. That makes the band 0.30 eV wide at half its height in the cold, and 0.48 eV at 300 K. The two states' parabolas cross 0.17 eV up, which is the classical barrier to capture without light. Any error in HSE06's gap passes into these energies. This capture is at the level (+1/0), 1.49 eV above the valence-band top and 0.43 eV below the conduction-band bottom. That isn't among the levels above, since the state at a charge of 0 misses being stable by 0.41 eV where it comes nearest. In that state the electron traps itself. 35% of its orbital is on one Ga, with 17% in all on two As and 7% on one F nearby. The Ga's bond to F, of 2.04 Å, lengthens by 0.49 Å, and its 3 bonds to As, of 2.38 to 2.42 Å, lengthen by between 0.02 and 0.08 Å. The Ga moves 0.20 Å relative to those neighbours.", "With the Fermi level at the valence-band top, the formation energy is 1.91 eV at a charge of 0. By these runs that charge is never stable.", "The size correction reaches 1.8 eV, so the energy at a charge of −3 is less sure. Only the nearest neighbours are listed, so longer bonds may be left out."], "on_the_method": {"known_error": "Twenty donors' levels were 0.15 eV from measured ones on average, but the seven deeper than 0.1 eV were 0.4 off and the worst 1.4; formation energies were 0.5 eV off for Schottky and Frenkel pairs, nearly all in halides, and a like calculation of neutral oxygen vacancies was 0.8 eV off."}}, "run_times": {"this_property": ["Our DFT code, r²SCAN single point (4 atoms, 108 k-points): 7 s on 4 vCPUs (Intel Xeon).", "Our DFT code, HSE06 single point with band energies (4 atoms, 196 k-points, bands at 1 k-point): 32 s on 16 vCPUs (AMD EPYC).", "Our DFT code, r²SCAN single point with band energies (4 atoms, 256 k-points, bands at 4 k-points): 6 s on 4 vCPUs (AMD EPYC).", "Our DFT code, r²SCAN DFPT Γ-point phonons, permittivity and Born charges with their ground state (4 atoms, 256 k-points, 864-point k-mesh for the density and further k-points of its own for the field's response): 91 s on 4 vCPUs (AMD EPYC).", "pydefect, finite-size charge corrections, 28 runs: 2 to 4 s each on 4 vCPUs, summing to 69 s.", "Its runs, timed or not, include those on the perfect crystal, and any on an element, but not those behind its hull of competing phases."]}}